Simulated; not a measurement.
{"formula": "LaMg2NbN4", "space_group": "Pmn2_1", "property": "point defect", "of": {"defect": "Ca on La's site"}, "method": {"name": "HSE06 supercell at one k-point, with the atoms held where r²SCAN left them after a search in PBEsol, and corrected for its size", "program": "VASP 6.6.1, with our DFT code for the band gap and the permittivities, and pydefect 0.10.1 for the correction", "known_error": "Only two deep acceptors' levels were checked, which were 0.06 and 0.13 eV deeper than measured; it binds localised holes less deeply than our study in r²SCAN, by up to 2 eV in the widest gaps."}, "notes": ["Charges from +1 to −1 were calculated, in a supercell of 64 atoms whose images lie 10.9 Å apart. There, at one mean-value k-point, away from Γ, VASP relaxed ten defect structures with PBEsol, and then, with r²SCAN, the best at each charge that the defect held. A relaxation stops, often at its first step in the second functional, once it is predicted to gain under 4 meV more in the first or 8 meV in the second, and that gain is counted. One that runs out of steps may have up to 50 meV left. The size correction (after Kumagai and Oba) uses a static permittivity of 11.6 to 15.5 by axis.", "Only the nearest neighbours are listed, so longer bonds may be left out.", "The remaining notes are on the crystal's structure and ground state.", "The gap in r²SCAN is typically 20 to 30% too narrow, by our tests."], "caution": "Some of these results are doubtful; see the notes after them.", "values": {"host_band_gap_eV": 3.5, "stable_charges": [0, -1], "further_charges_may_be_stable": true, "transition_levels": [{"charges": "0/-1", "above_valence_band_eV": 0.32, "below_conduction_band_eV": 3.18}]}, "structure": {"cell": {"a": 7.4, "b": 5.938, "c": 5.465}, "sites": [["La", "2a", 0, 0.1776, 0], ["Mg", "4b", 0.2493, 0.3316, 0.4846], ["Nb", "2a", 0, 0.8056, 0.4797], ["N", "2a", 0, 0.1352, 0.5322], ["N", "2a", 0, 0.786, 0.1245], ["N", "4b", 0.2162, 0.6608, 0.6055]], "relaxed_in": "r²SCAN", "starting_structure": "a calculated one from the Alexandria database"}, "ground_state": {"method": "r²SCAN", "program": "our DFT code", "energy_above_hull_meV_per_atom": 10, "magnetic_order": "none"}, "notes_on_the_results": {"notes": ["VASP then ran HSE06 on two of the defect's structures and on the perfect cell, with the atoms held. Those are the states that were stable in r²SCAN or might become so, and the hybrid hasn't tested any other charge. The valence-band top is the perfect cell's highest level, moved by r²SCAN's step from its k-point to the true top, and the gap of 3.5 eV is HSE06's by our DFT code.", "As the Fermi level rises through the gap, the defect's charge goes from 0 to −1. (0/−1) lies 0.32 eV above the valence-band top and 3.18 eV below the conduction-band bottom. No positive state was found to be stable in the gap (but no starting structure put a second hole into the first one's distortion).", "Counting from the valence-band top, the study from r²SCAN's energies, in the same gap, has (0/−1) at 0.40 eV. That study's energy at a charge of 0 isn't plain r²SCAN's, whose self-interaction tends to spread a carrier. The trapped hole's energy is taken from its orbital, as calculated in the same structure without that carrier.", "At a charge of −1, it has 4 N at 2.34 to 2.55 Å, where La had 4 N at 2.38 to 2.57 Å. At a charge of 0, with one unpaired electron and 62% of the atoms' spin on two N, it has 4 N at 2.33 to 2.52 Å, where La had 4 N at 2.38 to 2.57 Å.", "With self-interaction taken out, the study in r²SCAN traps a hole 0.40 eV from the valence-band top, at a charge of 0. Methods can differ by half an eV or more on such a carrier, even on one structure.", "Much of the conduction-band bottom lies on La, whose 4f levels r²SCAN misplaces, so the defect's levels are less sure than usual.", "HSE06 often makes so wide a gap too narrow, by a few tenths of an eV or, in the widest, by over 2 eV, so levels may lie further from one edge or both than is given, and one just inside the true gap may be missed."]}, "run_times": {"this_property": ["Our DFT code, r²SCAN single point (16 atoms, 36 k-points): 10 s on 4 vCPUs (AMD EPYC).", "Our DFT code, HSE06 single point with band energies (16 atoms, 54 k-points, bands at 2 k-points): 1.7 min on 16 vCPUs (Intel Xeon).", "Our DFT code, r²SCAN single point with band energies (16 atoms, 72 k-points, bands at 4 k-points): 28 s on 4 vCPUs (Intel Xeon).", "Our DFT code, r²SCAN DFPT Γ-point phonons, permittivity and Born charges with their ground state (16 atoms, 36 k-points, further k-points of its own for the field's response): 41 s on 16 vCPUs (Intel Xeon).", "pydefect, finite-size charge corrections, 18 runs: 2 to 4 s each on 4 vCPUs, summing to 50 s.", "Its runs, timed or not, include those on the perfect crystal, and the semilocal search for the defect's structures."]}}